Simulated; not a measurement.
{"formula": "Mg3TeO6", "space_group": "R3", "property": "orbital make-up of the electronic states", "method": {"name": "r²SCAN, with Löwdin's projections of the states", "program": "our DFT code", "known_error": "In our tests on 61 crystals, our DFT code and VASP agreed within 0.05 eV on a centre and 1 point on a share nine times in ten, but another choice of orbitals often changes a share by 10 to 60% of itself, and typically moves a centre by 0.1 eV, or by 0.3 for an early metal's d and 0.7 for a metal's p."}, "notes": ["Our DFT code projects the states on free atoms' orbitals, made orthogonal by Löwdin's method, and our own script averages over energy, so counts and shares are approximate.", "A shell's centre is the mean energy of the middle 80% of its filled states, over all its element's atoms, and its marks are the means around their 10% and 90% points. Its count includes its share of the bonds, so a formally empty shell has one too.", "What a shell has below the lowest energy that is counted, as in the 2s bands of N, O and F, is left out, so its count can be short.", "Energies are from the valence-band top, and states are counted down to −12 eV, or −17 for Te 5s. A shell may have gaps between its marks, so its centre is a mean and needn't be a level. Weight in a distant band can pull a mark far out, and the centre too.", "The shares of the highest filled and the lowest empty state are means over any states that are degenerate with them. Those within 0.3 eV can differ, since a flatter band nearby can outweigh that state.", "These states are calculated without spin–orbit coupling, which would split Te 5p.", "The remaining notes are on the crystal's structure and ground state.", "The gap in r²SCAN is typically 20 to 30% too narrow, by our tests."], "caution": "Some of these results are doubtful; see the notes after them.", "structure": {"cell": {"a": 5.146, "c": 13.839}, "sites": [["Mg", "3a", 0, 0, 0], ["Mg", "3a", 0, 0, 0.2104], ["Mg", "3a", 0, 0, 0.4938], ["Te", "3a", 0, 0, 0.6991], ["O", "9b", 0.0352, 0.6983, 0.7698], ["O", "9b", 0.0451, 0.372, 0.2761]], "relaxed_in": "r²SCAN", "starting_structure": "a calculated one from the Open Quantum Materials Database"}, "values": {"filled_shells": {"Te 5s": {"electrons_per_atom": 0.7, "centre_eV": -8.79, "lower_mark_eV": -9.1, "upper_mark_eV": -8.5}, "Te 5p": {"electrons_per_atom": 1.2, "centre_eV": -4.87, "lower_mark_eV": -5.3, "upper_mark_eV": -3.5}, "O 2p": {"electrons_per_atom": 5.3, "centre_eV": -1.86, "lower_mark_eV": -4.9, "upper_mark_eV": -0.2}}, "shares_within_0.3_eV_of_the_valence_band_top_percent": {"O 2p": 98, "the rest": 2}, "shares_within_0.3_eV_of_the_conduction_band_bottom_percent": {"O 2p": 33, "Te 5s": 24, "Te 5p": 1, "the rest": 42}, "shares_of_the_highest_filled_state_percent": {"O 2p": 99, "the rest": 1}, "shares_of_the_lowest_empty_state_percent": {"O 2p": 29, "Te 5s": 23, "Te 5p": 1, "the rest": 48}}, "ground_state": {"method": "r²SCAN", "program": "our DFT code", "energy_above_hull_meV_per_atom": 10, "magnetic_order": "none"}, "notes_on_the_results": {"notes": ["The rest of the states lies in shells that aren't named, such as most elements' outer s, or in no orbital, as between the atoms. At the conduction-band bottom it is so large that the named shells are a poor description. Most metals' empty p shells aren't projected on, so their neighbours' counts and shares take in part of that weight.", "The remaining notes are on the crystal's structure and ground state.", "The crystal lies 10 meV per atom above another structure of this formula, one from the Materials Project in space group R-3."]}, "run_times": {"this_property": ["Our DFT code, r²SCAN single point with density of states (10 atoms, 6×6×6 k-mesh, 13×13×13 k-mesh for the density of states): 18 s on 16 vCPUs (AMD EPYC)."]}}